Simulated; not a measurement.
{"material": "amorphous SiO₂/largely crystalline HfO₂ with an oxide layer of 75% Sr and 25% Li", "family": "dipole layers between amorphous silica and largely crystalline hafnia", "design": {"dopant": "Sr", "codopant": "Li", "share": 25}, "added_cations_1e14_per_cm2": {"Li": 1.81, "Sr": 5.44}, "method": "Learned potentials made this structure. NEP89 quenched the two films, and PET-MAD relaxed them, and then, with every mass set to 25 u, melted the middle of the stack at 5000 K, held it at 3200 K for 4.5 ps, cooled it to 1400 K in 9 ps and then to 100 K, and relaxed it. r²SCAN at 500 eV (PAW, Γ point, dipole correction) then relaxed it for up to 12 steps, towards 0.12 eV/Å. Atoms tagged 0 stayed where the potentials put them, and those tagged 2 moved as one body. The undoped stacks' and crystalline oxides' values were calculated beforehand in the DFT code, with the same PAW files. A threshold shift is the vacuum step of a blank, which is the same stack with a layer of HfO₂, less this stack's.", "check_against_measurements": "This method missed its check: for six elements, differences between mean shifts were 0.32 V off, where 0.25 was allowed and predicting no change gives 0.44. That supports a large change's direction, and not its size. The other quantities are unchecked. No measured shift was compared for Li. Measured with Sr alone, in other stacks: the most negative of five caps of unknown dose (Kirsch et al., Applied Physics Letters, 2008), whose shifts were 0.25 to 0.6 V in size (Sivasubramani et al., VLSI Symposium 2007).", "limits": "There is no silicon channel, gate metal or fixed charge, and the layer was put at the interface by hand. The potentials have no explicit long-range electrostatics. PET-MAD's energies favour large dipoles more than r²SCAN's do, so it probably exaggerates differences between layers. The slab's free faces can set its gap. The melt's height is fixed by an assumed volume for each oxide, which the added thickness mostly repeats.", "note": "This is one small glass. Its step scatters from glass to glass by 0.6 to 1.2 V, depending on the layer, so only the mean of many is a prediction. A state's shares are as the DFT code divides it among the atoms, and another division would give other shares.", "zero_of_the_shifts": "The blank only adds HfO₂ to HfO₂, which should shift nothing, yet its vacuum step lies 0.26 ± 0.05 V from that of the stack with no layer, for an unknown cause. So the zero of these shifts is unsure by about that much, and those from the blank were mostly more negative than the measured ones.", "threshold_shift_of_all_cells_V": {"mean": -1.219, "standard_error": 0.075, "cells": 128, "mean_from_the_stack_with_no_layer": -0.954}, "r2SCAN": {"vacuum_step_hafnia_less_silica_eV": 1.468, "slab_gap_eV": 2.515, "highest_filled_state_shares": {"O": 0.93, "Si": 0.01, "Hf": 0.03, "Li": 0.0, "Sr": 0.02}, "lowest_empty_state_shares": {"O": 0.66, "Si": 0.31, "Hf": 0.0, "Li": 0.01, "Sr": 0.03}, "threshold_shift_V": -3.039, "largest_force_left_eV_per_angstrom": 0.097, "dopants": {"Li": {"effective_coordination_number": 3.44, "oxygen_bond_angstrom": 1.953, "share_of_its_oxygens_on_Si": 0.43, "share_of_its_oxygens_on_Hf": 0.57}, "Sr": {"effective_coordination_number": 4.69, "oxygen_bond_angstrom": 2.505, "share_of_its_oxygens_on_Si": 0.5, "share_of_its_oxygens_on_Hf": 0.64}}, "Si_O_Si_bridges": 42, "oxygens_on_one_Si": 12, "O_O_bonds": 0}, "structure_from_the_learned_potentials": {"cell_angstrom": [10.5, 10.5, 29.0], "elements": "O Si Si O O Si Si O O Si O O O O O O Si Si O O O O O Si O O O O O Si O O Si Si Si O O O O O Si O Si O O Si O Si O O O O O O Si Si Si O Si O Si O O O O O Si Si Si O O O O O O O Hf O O Hf Hf O Hf O Hf O O Hf O O O Hf O O Hf O Hf O O Hf O O O O Hf O O O Hf Hf O O O Hf O Hf O Hf O O O Hf O Hf O Hf O O O Hf O O Hf O O Hf O Hf O O O Hf O O O Li O Sr Sr O Sr O O O Sr O Li Sr Sr", "tags": "011101101001001000001100111100000101100011010011010001100011010011011000122121121211212112122221111211222212211222212111211221121211122122112122111111111111111", "positions_angstrom": [[3.617, 1.126, 7.543], [0.179, 0.681, 11.859], [10.215, 2.204, 14.432], [7.731, 0.789, 10.157], [2.63, 7.328, 5.716], [9.724, 4.912, 15.44], [2.644, 2.32, 11.456], [6.095, 4.151, 5.953], [0.52, 5.707, 14.814], [1.507, 3.139, 6.339], [9.418, 0.23, 6.17], [1.584, 8.057, 10.075], [2.141, 4.634, 6.1], [0.182, 6.115, 6.162], [6.02, 2.714, 10.28], [10.441, 2.784, 6.006], [6.279, 2.517, 6.143], [1.749, 6.162, 6.492], [7.219, 9.412, 7.021], [8.988, 1.961, 8.093], [5.649, 0.021, 11.116], [9.828, 1.288, 13.084], [2.459, 2.173, 5.442], [8.832, 9.543, 7.122], [9.803, 4.169, 16.893], [4.878, 8.048, 11.386], [9.259, 7.692, 10.821], [0.714, 7.057, 12.408], [9.32, 8.074, 6.726], [2.61, 7.685, 8.811], [4.846, 8.746, 6.483], [6.202, 2.205, 7.742], [6.778, 5.261, 6.943], [1.168, 7.088, 14.045], [9.443, 6.507, 7.098], [10.245, 1.35, 10.379], [6.978, 1.783, 12.628], [1.699, 2.822, 7.934], [9.465, 6.393, 8.729], [7.808, 2.2, 5.691], [0.359, 8.062, 11.204], [6.824, 6.55, 10.324], [3.26, 8.761, 6.259], [0.067, 9.588, 11.707], [5.09, 1.649, 5.426], [9.194, 1.832, 6.468], [2.935, 1.596, 9.998], [5.266, 9.411, 12.306], [9.324, 9.931, 8.621], [8.884, 4.994, 10.88], [3.969, 6.852, 9.125], [2.619, 8.9, 7.737], [6.53, 4.688, 8.443], [1.728, 1.041, 12.121], [6.532, 1.446, 11.189], [3.077, 2.262, 8.57], [6.088, 8.315, 7.389], [6.265, 6.781, 6.899], [8.514, 6.343, 10.206], [1.823, 3.639, 11.241], [3.602, 1.123, 5.912], [3.808, 2.296, 12.544], [8.343, 5.433, 6.599], [1.749, 6.509, 8.099], [6.504, 9.094, 13.268], [2.989, 10.263, 15.633], [5.746, 3.326, 8.82], [9.09, 0.891, 9.331], [5.358, 7.283, 10.066], [5.972, 8.356, 9.022], [3.092, 10.142, 5.409], [4.138, 3.494, 8.67], [9.257, 8.769, 18.415], [0.292, 7.888, 21.567], [0.341, 9.64, 23.522], [9.683, 6.083, 18.996], [1.707, 9.638, 22.047], [1.377, 7.782, 17.727], [6.674, 2.612, 20.062], [6.956, 2.631, 22.066], [0.291, 7.894, 19.352], [5.544, 0.886, 21.577], [8.077, 5.982, 17.847], [4.045, 8.144, 18.346], [9.547, 4.382, 23.158], [3.919, 6.013, 16.545], [8.4, 9.636, 23.588], [0.534, 4.465, 19.299], [0.345, 8.351, 14.593], [8.067, 4.381, 21.779], [9.558, 3.704, 14.326], [6.956, 6.132, 22.065], [3.142, 9.636, 23.582], [8.401, 6.135, 23.587], [1.706, 2.637, 22.045], [6.536, 9.545, 19.778], [5.528, 7.622, 19.425], [7.11, 4.306, 17.801], [6.923, 6.037, 19.819], [6.959, 9.633, 22.061], [1.393, 9.56, 19.957], [3.791, 0.515, 19.122], [5.586, 2.631, 23.538], [5.54, 4.381, 21.579], [1.706, 6.138, 22.047], [2.822, 7.888, 21.763], [10.304, 0.918, 18.486], [8.07, 7.883, 21.774], [9.546, 7.884, 23.157], [5.718, 4.209, 19.235], [1.557, 6.214, 19.96], [5.541, 7.877, 21.579], [8.4, 2.631, 23.591], [9.548, 0.885, 23.156], [5.586, 6.13, 23.538], [3.052, 1.017, 14.019], [0.29, 4.387, 21.566], [5.745, 0.957, 19.327], [8.553, 6.027, 15.731], [1.334, 2.145, 14.566], [0.343, 2.637, 23.523], [3.921, 1.067, 16.98], [1.821, 4.674, 17.807], [4.289, 4.385, 23.16], [5.585, 9.634, 23.529], [2.896, 6.4, 18.132], [4.91, 2.615, 18.196], [2.824, 0.886, 21.761], [1.649, 2.782, 19.982], [4.289, 7.884, 23.16], [4.418, 5.779, 19.396], [8.145, 9.526, 15.806], [1.767, 0.944, 19.262], [2.82, 4.39, 21.764], [0.342, 6.135, 23.524], [9.113, 2.28, 17.698], [0.295, 0.891, 21.566], [4.29, 0.884, 23.158], [9.459, 3.212, 19.376], [7.591, 1.05, 18.145], [8.073, 0.884, 21.771], [7.571, 9.508, 17.638], [3.143, 2.637, 23.574], [3.143, 6.138, 23.579], [2.018, 1.401, 17.386], [9.458, 1.378, 20.228], [5.598, 10.4, 17.156], [8.513, 7.941, 14.08], [0.496, 9.856, 16.446], [9.452, 1.538, 15.707], [4.274, 8.172, 15.608], [6.761, 7.579, 17.705], [2.719, 6.902, 14.227], [4.026, 9.925, 13.171], [6.899, 0.891, 14.758], [4.254, 2.064, 15.24], [7.021, 9.561, 10.09], [0.155, 4.04, 9.791], [2.757, 4.425, 15.344]]}, "structure_after_r2SCAN": {"cell_angstrom": [10.5, 10.5, 29.0], "elements": "O Si Si O O Si Si O O Si O O O O O O Si Si O O O O O Si O O O O O Si O O Si Si Si O O O O O Si O Si O O Si O Si O O O O O O Si Si Si O Si O Si O O O O O Si Si Si O O O O O O O Hf O O Hf Hf O Hf O Hf O O Hf O O O Hf O O Hf O Hf O O Hf O O O O Hf O O O Hf Hf O O O Hf O Hf O Hf O O O Hf O Hf O Hf O O O Hf O O Hf O O Hf O Hf O O O Hf O O O Li O Sr Sr O Sr O O O Sr O Li Sr Sr", "tags": "011101101001001000001100111100000101100011010011010001100011010011011000122121121211212112122221111211222212211222212111211221121211122122112122111111111111111", "positions_angstrom": [[3.617, 1.126, 7.543], [0.252, 0.659, 11.813], [10.336, 2.223, 14.346], [7.767, 0.818, 10.171], [2.63, 7.328, 5.716], [9.939, 4.907, 15.335], [2.73, 2.25, 11.423], [6.095, 4.151, 5.953], [0.739, 5.69, 14.713], [1.507, 3.139, 6.339], [9.418, 0.23, 6.17], [1.58, 8.091, 10.034], [2.141, 4.634, 6.1], [0.182, 6.115, 6.162], [6.036, 2.71, 10.271], [10.441, 2.784, 6.006], [6.279, 2.517, 6.143], [1.749, 6.162, 6.492], [7.219, 9.412, 7.021], [8.988, 1.961, 8.093], [5.697, 0.022, 11.111], [9.906, 1.312, 13.006], [2.459, 2.173, 5.442], [8.832, 9.543, 7.122], [10.073, 4.128, 16.752], [4.911, 8.041, 11.369], [9.28, 7.651, 10.834], [0.806, 7.004, 12.32], [9.32, 8.074, 6.726], [2.61, 7.685, 8.811], [4.846, 8.746, 6.483], [6.202, 2.205, 7.742], [6.778, 5.261, 6.943], [1.328, 7.081, 13.952], [9.443, 6.507, 7.098], [10.318, 1.327, 10.328], [7.04, 1.798, 12.632], [1.699, 2.822, 7.934], [9.465, 6.393, 8.729], [7.808, 2.2, 5.691], [0.381, 8.046, 11.187], [6.837, 6.54, 10.287], [3.26, 8.761, 6.259], [0.067, 9.572, 11.669], [5.09, 1.649, 5.426], [9.194, 1.832, 6.468], [2.988, 1.525, 9.958], [5.288, 9.402, 12.292], [9.324, 9.931, 8.621], [8.853, 4.95, 10.846], [3.969, 6.852, 9.125], [2.619, 8.9, 7.737], [6.53, 4.688, 8.443], [1.802, 0.985, 12.063], [6.55, 1.459, 11.212], [3.077, 2.262, 8.57], [6.088, 8.315, 7.389], [6.265, 6.781, 6.899], [8.515, 6.324, 10.209], [1.926, 3.578, 11.182], [3.602, 1.123, 5.912], [3.926, 2.244, 12.456], [8.343, 5.433, 6.599], [1.749, 6.509, 8.099], [6.504, 9.069, 13.274], [3.183, 10.228, 15.54], [5.746, 3.326, 8.82], [9.111, 0.894, 9.335], [5.368, 7.273, 10.061], [5.972, 8.356, 9.022], [3.092, 10.142, 5.409], [4.138, 3.494, 8.67], [9.521, 8.704, 18.261], [0.586, 7.843, 21.414], [0.634, 9.594, 23.369], [9.976, 6.036, 18.861], [2.0, 9.592, 21.894], [1.636, 7.728, 17.566], [6.949, 2.563, 19.904], [7.249, 2.586, 21.913], [0.571, 7.838, 19.208], [5.838, 0.84, 21.424], [8.335, 5.953, 17.778], [4.301, 8.118, 18.222], [9.841, 4.336, 23.005], [4.183, 5.996, 16.373], [8.693, 9.59, 23.434], [0.829, 4.418, 19.167], [0.472, 8.334, 14.467], [8.36, 4.335, 21.626], [9.731, 3.734, 14.185], [7.249, 6.086, 21.912], [3.436, 9.59, 23.428], [8.695, 6.09, 23.434], [2.0, 2.591, 21.891], [6.798, 9.502, 19.609], [5.783, 7.57, 19.28], [7.43, 4.227, 17.67], [7.215, 5.989, 19.649], [7.252, 9.588, 21.908], [1.665, 9.506, 19.791], [4.034, 0.513, 18.979], [5.879, 2.586, 23.385], [5.833, 4.335, 21.426], [1.999, 6.092, 21.894], [3.115, 7.843, 21.61], [10.502, 0.912, 18.355], [8.363, 7.838, 21.621], [9.839, 7.838, 23.004], [6.0, 4.148, 19.092], [1.858, 6.175, 19.797], [5.835, 7.831, 21.426], [8.694, 2.585, 23.438], [9.841, 0.839, 23.003], [5.88, 6.084, 23.385], [3.171, 1.003, 13.997], [0.583, 4.341, 21.413], [5.997, 0.915, 19.218], [8.77, 6.011, 15.633], [1.45, 2.126, 14.464], [0.636, 2.592, 23.37], [4.151, 1.028, 16.904], [2.103, 4.631, 17.648], [4.582, 4.34, 23.006], [5.878, 9.588, 23.375], [3.17, 6.364, 17.978], [5.176, 2.585, 18.048], [3.117, 0.84, 21.608], [1.934, 2.743, 19.825], [4.582, 7.839, 23.006], [4.707, 5.733, 19.226], [8.387, 9.537, 15.698], [1.976, 0.9, 19.126], [3.113, 4.344, 21.61], [0.635, 6.09, 23.371], [9.291, 2.296, 17.613], [0.588, 0.846, 21.412], [4.583, 0.838, 23.005], [9.721, 3.201, 19.272], [7.794, 1.007, 17.986], [8.366, 0.838, 21.618], [7.821, 9.462, 17.536], [3.436, 2.591, 23.421], [3.436, 6.093, 23.426], [2.232, 1.338, 17.253], [9.723, 1.343, 20.114], [5.82, 10.345, 16.96], [8.608, 7.933, 14.041], [0.688, 9.804, 16.354], [9.564, 1.572, 15.606], [4.521, 8.171, 15.487], [7.012, 7.544, 17.561], [2.888, 6.961, 14.074], [3.994, 9.898, 13.048], [7.082, 0.935, 14.808], [4.411, 2.05, 15.139], [7.004, 9.604, 10.086], [0.194, 4.052, 9.873], [2.97, 4.402, 15.255]]}, "run_times": ["melt and quench of 2 cells with the learned potential PET-MAD, 64 runs (159 atoms): 2,457 to 6,247 s each on 4 vCPUs (AMD EPYC, Intel Xeon).", "r²SCAN relaxation, 128 runs (159 atoms): 148 to 805 s each on 16 vCPUs (AMD EPYC, Intel Xeon).", "HSE06 single point, 4 runs (159 atoms): 485 to 818 s each on 16 vCPUs (AMD EPYC, Intel Xeon)."]}